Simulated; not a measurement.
{"material": "amorphous Ga₀.₉Al₀.₁O₁.₅ on GaN", "family": "amorphous insulators on GaN and silicon carbide", "design": {"channel": "GaN", "host": "Ga", "guest": "Al", "share": 0.1, "nitrogen": 0}, "what": "one periodic stack of amorphous Ga₀.₉Al₀.₁O₁.₅ and GaN(0001), with two interfaces", "formula": "Al5Ga167H18N120O87", "method": "Quenched from the melt with the learned potential PET-MAD, and partly relaxed in r²SCAN with the channel's inner planes held. The barriers use this stack's line-up, HSE06 edges for the channel, and dielectric-dependent PBE0 edges for the vibrating glass. The channel is two mirrored halves, whose backs are capped with hydrogen and face each other across a gap.", "check_against_measurements": {"summary": "Barriers for holes were compared with 18 photoemission values from three groups, mostly of simple oxides on GaN. A change of insulator within one group's values was 0.63 eV off, against 1.03 eV for predicting no change, but among the metal oxides alone it was hardly better than predicting no change. Barriers for electrons failed the same check (1.6 eV off, no better than no change), and oxynitrides, the interface's own dipole and the other properties are unchecked.", "properties": {"barrier for holes": {"bar": "missed, with an error in a change of 0.63 eV, where 0.5 was allowed and predicting no change gives 1.03", "least_change_taken_as_resolved": "0.65 eV"}}, "failed": {"barrier for electrons": "an error in a change of 1.63 eV, against a bar of 0.50 and 1.60 for predicting no change"}}, "known_limit": "Against 12 measured cases on GaN and SiC, ten of this method's conduction edges were within about 0.8 eV, as often high as low. MgO's was about 3 eV too low, and that of an oxide of Al and Ti 1.5 eV too high. So a change in the barrier for electrons between insulators was no better than predicting none.", "caveats": ["By our own rule, a cell is partly crystallised if its cations' strongest Bragg peak is over half a perfect crystal's. Glassy ones have 0.15 to 0.4 of it, and some lie between.", "The hybrid's gaps of these glasses can miss those of real films by about 2 eV either way. Silica's is 9.9 eV against a measured 8.9 (Afanas'ev and Stesmans, 2000), and MgO's barriers on GaN are 2.3 eV for holes and 0.1 for electrons, against a measured 1.2 and 2.8 (Supardan and colleagues, 2019)."], "against_photoemission": "This very pair wasn't compared. In the check's Ga₂O₃ on GaN, the insulator's conduction edge over the channel's valence edge is 0.38 eV below one group's measured value, and the barrier for holes is within 0.1 eV of one group's measured value. This design may miss by another amount.", "quench_ps": 13.8, "partly_crystallised": false, "strongest_bragg_peak_of_the_cations": 0.253, "barriers_ev": {"electrons": 0.223, "holes": 1.552}, "r2scan_gap_at_one_k_point_ev": 1.573, "largest_force_left_ev_angstrom": 0.074, "structure_from_learned_potential": {"lattice_angstrom": [[9.567, 5.524, 0.0], [-9.567, 5.524, 0.0], [0.0, 0.0, 48.512]], "sites_fractional": [["Ga", 0.0048, 0.5009, 0.578], ["Ga", 0.1661, 0.8352, 0.5789], ["Ga", 0.0028, 0.0075, 0.5807], ["Ga", 0.1673, 0.3316, 0.5769], ["Ga", 0.3341, 0.6672, 0.5772], ["Ga", 0.3305, 0.1654, 0.5793], ["Ga", 0.4997, 0.4986, 0.5763], ["Ga", 0.6698, 0.8337, 0.5772], ["Ga", 0.5011, 0.0006, 0.5773], ["Ga", 0.6652, 0.3313, 0.5766], ["Ga", 0.8357, 0.6692, 0.5758], ["Ga", 0.8358, 0.1678, 0.5786], ["N", 0.1685, 0.6676, 0.5651], ["N", 0.3345, 0.9994, 0.5653], ["N", 0.1686, 0.1676, 0.5643], ["N", 0.3341, 0.501, 0.5644], ["N", 0.5015, 0.8334, 0.5651], ["N", 0.4999, 0.3324, 0.565], ["N", 0.6669, 0.6665, 0.5641], ["N", 0.8329, 0.0008, 0.5653], ["N", 0.6679, 0.1665, 0.5648], ["N", 0.8355, 0.5001, 0.5649], ["N", 0.9998, 0.8387, 0.5655], ["N", 0.0008, 0.3336, 0.5648], ["Ga", 0.1668, 0.667, 0.5249], ["Ga", 0.3332, 1.0, 0.5251], ["Ga", 0.1668, 0.1662, 0.5248], ["Ga", 0.333, 0.4999, 0.5244], ["Ga", 0.5003, 0.8333, 0.5247], ["Ga", 0.4993, 0.3325, 0.5247], ["Ga", 0.6666, 0.6668, 0.5242], ["Ga", 0.8342, 0.0004, 0.5251], ["Ga", 0.6672, 0.1663, 0.5246], ["Ga", 0.8339, 0.4998, 0.5246], ["Ga", 0.0006, 0.8353, 0.5252], ["Ga", 0.9999, 0.3332, 0.5248], ["N", 0.0, 0.5, 0.5116], ["N", 0.1667, 0.8333, 0.5116], ["N", 0.0, 0.0, 0.5116], ["N", 0.1667, 0.3333, 0.5116], ["N", 0.3333, 0.6667, 0.5116], ["N", 0.3333, 0.1667, 0.5116], ["N", 0.5, 0.5, 0.5116], ["N", 0.6667, 0.8333, 0.5116], ["N", 0.5, 0.0, 0.5116], ["N", 0.6667, 0.3333, 0.5116], ["N", 0.8333, 0.6667, 0.5116], ["N", 0.8333, 0.1667, 0.5116], ["Ga", 0.0, 0.5, 0.4713], ["Ga", 0.1667, 0.8333, 0.4713], ["Ga", 0.0, 0.0, 0.4713], ["Ga", 0.1667, 0.3333, 0.4713], ["Ga", 0.3333, 0.6667, 0.4713], ["Ga", 0.3333, 0.1667, 0.4713], ["Ga", 0.5, 0.5, 0.4713], ["Ga", 0.6667, 0.8333, 0.4713], ["Ga", 0.5, 0.0, 0.4713], ["Ga", 0.6667, 0.3333, 0.4713], ["Ga", 0.8333, 0.6667, 0.4713], ["Ga", 0.8333, 0.1667, 0.4713], ["N", 0.1667, 0.6667, 0.4581], ["N", 0.3333, 1.0, 0.4581], ["N", 0.1667, 0.1667, 0.4581], ["N", 0.3333, 0.5, 0.4581], ["N", 0.5, 0.8333, 0.4581], ["N", 0.5, 0.3333, 0.4581], ["N", 0.6667, 0.6667, 0.4581], ["N", 0.8333, 1.0, 0.4581], ["N", 0.6667, 0.1667, 0.4581], ["N", 0.8333, 0.5, 0.4581], ["N", 0.0, 0.8333, 0.4581], ["N", 1.0, 0.3333, 0.4581], ["Ga", 0.1667, 0.6667, 0.4178], ["Ga", 0.3333, 1.0, 0.4178], ["Ga", 0.1667, 0.1667, 0.4178], ["Ga", 0.3333, 0.5, 0.4178], ["Ga", 0.5, 0.8333, 0.4178], ["Ga", 0.5, 0.3333, 0.4178], ["Ga", 0.6667, 0.6667, 0.4178], ["Ga", 0.8333, 1.0, 0.4178], ["Ga", 0.6667, 0.1667, 0.4178], ["Ga", 0.8333, 0.5, 0.4178], ["Ga", 0.0, 0.8333, 0.4178], ["Ga", 1.0, 0.3333, 0.4178], ["N", 0.0, 0.5, 0.4046], ["N", 0.1667, 0.8333, 0.4046], ["N", 0.0, 0.0, 0.4046], ["N", 0.1667, 0.3333, 0.4046], ["N", 0.3333, 0.6667, 0.4046], ["N", 0.3333, 0.1667, 0.4046], ["N", 0.5, 0.5, 0.4046], ["N", 0.6667, 0.8333, 0.4046], ["N", 0.5, 0.0, 0.4046], ["N", 0.6667, 0.3333, 0.4046], ["N", 0.8333, 0.6667, 0.4046], ["N", 0.8333, 0.1667, 0.4046], ["Ga", 0.0, 0.5, 0.3642], ["Ga", 0.1667, 0.8333, 0.3642], ["Ga", 0.0, 0.0, 0.3642], ["Ga", 0.1667, 0.3333, 0.3642], ["Ga", 0.3333, 0.6667, 0.3642], ["Ga", 0.3333, 0.1667, 0.3642], ["Ga", 0.5, 0.5, 0.3642], ["Ga", 0.6667, 0.8333, 0.3642], ["Ga", 0.5, 0.0, 0.3642], ["Ga", 0.6667, 0.3333, 0.3642], ["Ga", 0.8333, 0.6667, 0.3642], ["Ga", 0.8333, 0.1667, 0.3642], ["N", 0.1667, 0.6667, 0.351], ["N", 0.3333, 1.0, 0.351], ["N", 0.1667, 0.1667, 0.351], ["N", 0.3333, 0.5, 0.351], ["N", 0.5, 0.8333, 0.351], ["N", 0.5, 0.3333, 0.351], ["N", 0.6667, 0.6667, 0.351], ["N", 0.8333, 1.0, 0.351], ["N", 0.6667, 0.1667, 0.351], ["N", 0.8333, 0.5, 0.351], ["N", 0.0, 0.8333, 0.351], ["N", 1.0, 0.3333, 0.351], ["H", 0.3333, 1.0, 0.33], ["H", 0.1667, 0.1667, 0.33], ["H", 0.3333, 0.5, 0.33], ["H", 0.5, 0.8333, 0.33], ["H", 0.6667, 0.6667, 0.33], ["H", 0.6667, 0.1667, 0.33], ["H", 0.8333, 0.5, 0.33], ["H", 0.0, 0.8333, 0.33], ["H", 1.0, 0.3333, 0.33], ["Ga", 0.9986, 0.4963, 0.0014], ["Ga", 0.1669, 0.8262, 0.9998], ["Ga", 0.0007, 0.9978, 0.9991], ["Ga", 0.1729, 0.3326, 0.9989], ["Ga", 0.3318, 0.6602, 0.0018], ["Ga", 0.3314, 0.1616, 0.9979], ["Ga", 0.5034, 0.4995, 0.0005], ["Ga", 0.6705, 0.8335, 0.0022], ["Ga", 0.5056, 0.9962, 0.9994], ["Ga", 0.6681, 0.3302, 0.9973], ["Ga", 0.836, 0.6645, 0.0017], ["Ga", 0.839, 0.1651, 0.9975], ["N", 0.1665, 0.6629, 0.0143], ["N", 0.3363, 0.9969, 0.0116], ["N", 0.1694, 0.1649, 0.0129], ["N", 0.3363, 0.4967, 0.014], ["N", 0.4996, 0.8288, 0.0133], ["N", 0.499, 0.3283, 0.0114], ["N", 0.6697, 0.6657, 0.0142], ["N", 0.8361, 0.0004, 0.0136], ["N", 0.6695, 0.1646, 0.0118], ["N", 0.8316, 0.4954, 0.0139], ["N", 0.0038, 0.8318, 0.0129], ["N", 0.0054, 0.3323, 0.0123], ["Ga", 0.1664, 0.6664, 0.054], ["Ga", 0.3339, 0.0001, 0.0526], ["Ga", 0.1674, 0.1667, 0.0529], ["Ga", 0.3334, 0.4988, 0.0537], ["Ga", 0.4999, 0.8331, 0.0537], ["Ga", 0.4999, 0.332, 0.0524], ["Ga", 0.6669, 0.6663, 0.054], ["Ga", 0.8345, 0.0012, 0.0534], ["Ga", 0.6677, 0.167, 0.0524], ["Ga", 0.8325, 0.4988, 0.0536], ["Ga", 0.0009, 0.8338, 0.0533], ["Ga", 0.0009, 0.3326, 0.0529], ["N", 0.0, 0.5, 0.0667], ["N", 0.1667, 0.8333, 0.0667], ["N", 0.0, 0.0, 0.0667], ["N", 0.1667, 0.3333, 0.0667], ["N", 0.3333, 0.6667, 0.0667], ["N", 0.3333, 0.1667, 0.0667], ["N", 0.5, 0.5, 0.0667], ["N", 0.6667, 0.8333, 0.0667], ["N", 0.5, 0.0, 0.0667], ["N", 0.6667, 0.3333, 0.0667], ["N", 0.8333, 0.6667, 0.0667], ["N", 0.8333, 0.1667, 0.0667], ["Ga", 0.0, 0.5, 0.1071], ["Ga", 0.1667, 0.8333, 0.1071], ["Ga", 0.0, 0.0, 0.1071], ["Ga", 0.1667, 0.3333, 0.1071], ["Ga", 0.3333, 0.6667, 0.1071], ["Ga", 0.3333, 0.1667, 0.1071], ["Ga", 0.5, 0.5, 0.1071], ["Ga", 0.6667, 0.8333, 0.1071], ["Ga", 0.5, 0.0, 0.1071], ["Ga", 0.6667, 0.3333, 0.1071], ["Ga", 0.8333, 0.6667, 0.1071], ["Ga", 0.8333, 0.1667, 0.1071], ["N", 0.1667, 0.6667, 0.1203], ["N", 0.3333, 1.0, 0.1203], ["N", 0.1667, 0.1667, 0.1203], ["N", 0.3333, 0.5, 0.1203], ["N", 0.5, 0.8333, 0.1203], ["N", 0.5, 0.3333, 0.1203], ["N", 0.6667, 0.6667, 0.1203], ["N", 0.8333, 1.0, 0.1203], ["N", 0.6667, 0.1667, 0.1203], ["N", 0.8333, 0.5, 0.1203], ["N", 0.0, 0.8333, 0.1203], ["N", 1.0, 0.3333, 0.1203], ["Ga", 0.1667, 0.6667, 0.1606], ["Ga", 0.3333, 1.0, 0.1606], ["Ga", 0.1667, 0.1667, 0.1606], ["Ga", 0.3333, 0.5, 0.1606], ["Ga", 0.5, 0.8333, 0.1606], ["Ga", 0.5, 0.3333, 0.1606], ["Ga", 0.6667, 0.6667, 0.1606], ["Ga", 0.8333, 1.0, 0.1606], ["Ga", 0.6667, 0.1667, 0.1606], ["Ga", 0.8333, 0.5, 0.1606], ["Ga", 0.0, 0.8333, 0.1606], ["Ga", 1.0, 0.3333, 0.1606], ["N", 0.0, 0.5, 0.1738], ["N", 0.1667, 0.8333, 0.1738], ["N", 0.0, 0.0, 0.1738], ["N", 0.1667, 0.3333, 0.1738], ["N", 0.3333, 0.6667, 0.1738], ["N", 0.3333, 0.1667, 0.1738], ["N", 0.5, 0.5, 0.1738], ["N", 0.6667, 0.8333, 0.1738], ["N", 0.5, 0.0, 0.1738], ["N", 0.6667, 0.3333, 0.1738], ["N", 0.8333, 0.6667, 0.1738], ["N", 0.8333, 0.1667, 0.1738], ["Ga", 0.0, 0.5, 0.2141], ["Ga", 0.1667, 0.8333, 0.2141], ["Ga", 0.0, 0.0, 0.2141], ["Ga", 0.1667, 0.3333, 0.2141], ["Ga", 0.3333, 0.6667, 0.2141], ["Ga", 0.3333, 0.1667, 0.2141], ["Ga", 0.5, 0.5, 0.2141], ["Ga", 0.6667, 0.8333, 0.2141], ["Ga", 0.5, 0.0, 0.2141], ["Ga", 0.6667, 0.3333, 0.2141], ["Ga", 0.8333, 0.6667, 0.2141], ["Ga", 0.8333, 0.1667, 0.2141], ["N", 0.1667, 0.6667, 0.2273], ["N", 0.3333, 1.0, 0.2273], ["N", 0.1667, 0.1667, 0.2273], ["N", 0.3333, 0.5, 0.2273], ["N", 0.5, 0.8333, 0.2273], ["N", 0.5, 0.3333, 0.2273], ["N", 0.6667, 0.6667, 0.2273], ["N", 0.8333, 1.0, 0.2273], ["N", 0.6667, 0.1667, 0.2273], ["N", 0.8333, 0.5, 0.2273], ["N", 0.0, 0.8333, 0.2273], ["N", 1.0, 0.3333, 0.2273], ["H", 0.3333, 1.0, 0.2484], ["H", 0.1667, 0.1667, 0.2484], ["H", 0.3333, 0.5, 0.2484], ["H", 0.5, 0.8333, 0.2484], ["H", 0.6667, 0.6667, 0.2484], ["H", 0.6667, 0.1667, 0.2484], ["H", 0.8333, 0.5, 0.2484], ["H", 0.0, 0.8333, 0.2484], ["H", 1.0, 0.3333, 0.2484], ["Ga", 0.9671, 0.972, 0.681], ["Ga", 0.8355, 0.6489, 0.6797], ["O", 0.0082, 0.3914, 0.7648], ["O", 0.6559, 0.8024, 0.6162], ["O", 0.7999, 0.8312, 0.8195], ["O", 0.1666, 0.8633, 0.7411], ["Ga", 0.4652, 0.5931, 0.7414], ["Ga", 0.1744, 0.3636, 0.6851], ["O", 0.6727, 0.0093, 0.7191], ["Ga", 0.2589, 0.982, 0.7063], ["O", 0.4546, 0.9792, 0.7609], ["O", 0.7677, 0.4317, 0.8073], ["O", 0.3144, 0.5249, 0.7628], ["O", 0.0399, 0.3565, 0.6604], ["O", 0.3885, 0.4582, 0.9108], ["O", 0.9829, 0.1497, 0.8047], ["O", 0.8732, 0.5232, 0.6607], ["O", 0.6622, 0.6145, 0.6642], ["O", 0.4948, 0.972, 0.9603], ["O", 0.6654, 0.8853, 0.7693], ["O", 0.4324, 0.1519, 0.7137], ["O", 0.8921, 0.0347, 0.8643], ["O", 0.8224, 0.6583, 0.9632], ["Al", 0.8218, 0.4937, 0.6259], ["O", 0.1735, 0.3533, 0.6147], ["O", 0.6174, 0.5816, 0.8069], ["Ga", 0.3325, 0.976, 0.947], ["O", 0.1232, 0.0656, 0.8429], ["Ga", 0.5305, 0.6338, 0.8943], ["Ga", 0.5114, 0.8317, 0.6307], ["O", 0.0146, 0.8778, 0.8931], ["Ga", 0.5793, 0.3985, 0.7998], ["O", 0.8895, 0.8439, 0.7618], ["O", 0.8668, 0.049, 0.6643], ["O", 0.7256, 0.988, 0.9153], ["O", 0.521, 0.5021, 0.8661], ["O", 0.6816, 0.2968, 0.8547], ["Ga", 0.5719, 0.2487, 0.687], ["O", 0.2906, 0.6187, 0.9644], ["O", 0.3389, 0.9354, 0.9118], ["Ga", 0.8307, 0.504, 0.9478], ["Al", 0.2801, 0.0898, 0.8263], ["O", 0.341, 0.1581, 0.6155], ["Ga", 0.8701, 0.7041, 0.8937], ["O", 0.675, 0.8344, 0.9639], ["O", 0.8499, 0.185, 0.961], ["O", 0.2171, 0.3348, 0.961], ["Ga", 0.042, 0.5181, 0.6537], ["O", 0.8581, 0.2915, 0.9056], ["Ga", 0.9764, 0.7558, 0.7462], ["O", 0.4632, 0.3015, 0.665], ["O", 0.1855, 0.693, 0.6631], ["Ga", 0.1627, 0.4556, 0.7414], ["O", 0.9847, 0.4999, 0.859], ["Ga", 0.0619, 0.0548, 0.8826], ["O", 0.1501, 0.5683, 0.9157], ["Ga", 0.9442, 0.0115, 0.8285], ["O", 0.7984, 0.874, 0.7027], ["Ga", 0.6713, 0.6626, 0.843], ["O", 0.3527, 0.492, 0.6674], ["Ga", 0.9983, 0.185, 0.6372], ["O", 0.7885, 0.6254, 0.6138], ["Ga", 0.711, 0.9573, 0.877], ["O", 0.1796, 0.5297, 0.7053], ["Ga", 0.7888, 0.9225, 0.7392], ["O", 0.8399, 0.1836, 0.6169], ["O", 0.3509, 0.8781, 0.7042], ["O", 0.7046, 0.6747, 0.9118], ["O", 0.8711, 0.5599, 0.7575], ["O", 0.5264, 0.831, 0.6675], ["Al", 0.717, 0.5285, 0.737], ["O", 0.7587, 0.202, 0.7732], ["Ga", 0.3585, 0.0675, 0.8891], ["Ga", 0.6988, 0.9551, 0.6847], ["O", 0.9962, 0.5293, 0.9637], ["O", 0.134, 0.8051, 0.6145], ["O", 0.8612, 0.6691, 0.7158], ["Ga", 0.9942, 0.485, 0.8957], ["Ga", 0.318, 0.7044, 0.692], ["O", 0.8794, 0.5557, 0.9112], ["Ga", 0.8848, 0.156, 0.9269], ["O", 0.5136, 0.5381, 0.9629], ["O", 0.1477, 0.1947, 0.6638], ["Ga", 0.1492, 0.1548, 0.9456], ["O", 0.3035, 0.1222, 0.9587], ["Ga", 0.576, 0.8857, 0.9394], ["O", 0.4328, 0.2384, 0.8114], ["Ga", 0.9274, 0.1998, 0.7755], ["Ga", 0.4367, 0.2872, 0.7379], ["Ga", 0.4896, 0.9074, 0.7293], ["O", 0.457, 0.7271, 0.7193], ["O", 0.6448, 0.6394, 0.7499], ["O", 0.2661, 0.1695, 0.8906], ["Ga", 0.4333, 0.3472, 0.8898], ["O", 0.1504, 0.3004, 0.7209], ["Ga", 0.1157, 0.134, 0.7366], ["Ga", 0.6153, 0.0202, 0.7826], ["O", 0.6795, 0.3512, 0.9601], ["Al", 0.6568, 0.6513, 0.6288], ["O", 0.2172, 0.9585, 0.8015], ["O", 0.3775, 0.0547, 0.8517], ["O", 0.0097, 0.05, 0.6163], ["Al", 0.1598, 0.6408, 0.9476], ["O", 0.1909, 0.8073, 0.9615], ["O", 0.5237, 0.2436, 0.9], ["O", 0.4972, 0.5132, 0.6152], ["Ga", 0.2902, 0.167, 0.6498], ["O", 0.4762, 0.7132, 0.9227], ["O", 0.8079, 0.6268, 0.8575], ["Ga", 0.3311, 0.4953, 0.6296], ["O", 0.0055, 0.009, 0.9623], ["O", 0.6844, 0.3288, 0.6155], ["O", 0.6547, 0.4263, 0.7042], ["Ga", 0.6783, 0.1695, 0.6321], ["Ga", 0.7261, 0.7516, 0.7851], ["O", 0.2622, 0.0007, 0.6669], ["O", 0.2729, 0.1518, 0.7544], ["O", 0.973, 0.8186, 0.6642], ["Ga", 0.6846, 0.2363, 0.8911], ["Ga", 0.8492, 0.4039, 0.7763], ["O", 0.5859, 0.0059, 0.8181], ["O", 0.617, 0.0576, 0.8747], ["Ga", 0.5055, 0.4663, 0.6827], ["O", 0.3559, 0.6693, 0.6164], ["O", 0.5923, 0.3788, 0.7599], ["O", 0.0464, 0.1578, 0.9143], ["Ga", 0.6821, 0.6837, 0.949], ["O", 0.1022, 0.0152, 0.7083], ["O", 0.9415, 0.1, 0.746], ["O", 0.6531, 0.1662, 0.6686], ["Ga", 0.5612, 0.1115, 0.8421], ["Ga", 0.1432, 0.8349, 0.65], ["O", 0.5391, 0.9983, 0.6155], ["O", 0.617, 0.7704, 0.8659], ["Ga", 0.8244, 0.4737, 0.8449], ["Ga", 0.3534, 0.5159, 0.944], ["O", 0.9804, 0.5035, 0.6159], ["Ga", 0.2862, 0.9858, 0.7686], ["O", 0.4315, 0.4354, 0.7183]]}, "structure_after_r2scan": {"lattice_angstrom": [[9.567, 5.524, 0.0], [-9.567, 5.524, 0.0], [0.0, 0.0, 48.512]], "sites_fractional": [["Ga", 0.0026, 0.501, 0.5782], ["Ga", 0.1633, 0.8352, 0.5794], ["Ga", 0.0017, 0.0084, 0.5815], ["Ga", 0.165, 0.3321, 0.5773], ["Ga", 0.3327, 0.6682, 0.5774], ["Ga", 0.329, 0.1655, 0.5796], ["Ga", 0.4971, 0.4985, 0.5767], ["Ga", 0.668, 0.8341, 0.5777], ["Ga", 0.4994, 0.0009, 0.5775], ["Ga", 0.663, 0.3311, 0.5766], ["Ga", 0.8334, 0.6696, 0.5761], ["Ga", 0.8338, 0.1681, 0.5793], ["N", 0.1668, 0.6684, 0.5654], ["N", 0.3325, 0.9994, 0.5657], ["N", 0.167, 0.1681, 0.5647], ["N", 0.3323, 0.5015, 0.5646], ["N", 0.5004, 0.8341, 0.5653], ["N", 0.4983, 0.333, 0.5651], ["N", 0.6646, 0.6668, 0.5644], ["N", 0.8318, 0.0014, 0.5658], ["N", 0.6666, 0.1666, 0.565], ["N", 0.8335, 0.5005, 0.565], ["N", 0.9976, 0.8391, 0.5657], ["N", 0.9982, 0.3335, 0.565], ["Ga", 0.1666, 0.6672, 0.525], ["Ga", 0.3329, 0.0, 0.5253], ["Ga", 0.1665, 0.1663, 0.5251], ["Ga", 0.3327, 0.4999, 0.5245], ["Ga", 0.5002, 0.8335, 0.5247], ["Ga", 0.499, 0.3327, 0.5248], ["Ga", 0.6663, 0.6669, 0.5243], ["Ga", 0.8341, 0.0006, 0.5254], ["Ga", 0.6672, 0.1664, 0.5247], ["Ga", 0.8337, 0.5, 0.5246], ["Ga", 0.0003, 0.8356, 0.5253], ["Ga", 0.9996, 0.3331, 0.5249], ["N", 0.0, 0.5, 0.5116], ["N", 0.1667, 0.8333, 0.5116], ["N", 0.0, 0.0, 0.5116], ["N", 0.1667, 0.3333, 0.5116], ["N", 0.3333, 0.6667, 0.5116], ["N", 0.3333, 0.1667, 0.5116], ["N", 0.5, 0.5, 0.5116], ["N", 0.6667, 0.8333, 0.5116], ["N", 0.5, 0.0, 0.5116], ["N", 0.6667, 0.3333, 0.5116], ["N", 0.8333, 0.6667, 0.5116], ["N", 0.8333, 0.1667, 0.5116], ["Ga", 0.0, 0.5, 0.4713], ["Ga", 0.1667, 0.8333, 0.4713], ["Ga", 0.0, 0.0, 0.4713], ["Ga", 0.1667, 0.3333, 0.4713], ["Ga", 0.3333, 0.6667, 0.4713], ["Ga", 0.3333, 0.1667, 0.4713], ["Ga", 0.5, 0.5, 0.4713], ["Ga", 0.6667, 0.8333, 0.4713], ["Ga", 0.5, 0.0, 0.4713], ["Ga", 0.6667, 0.3333, 0.4713], ["Ga", 0.8333, 0.6667, 0.4713], ["Ga", 0.8333, 0.1667, 0.4713], ["N", 0.1667, 0.6667, 0.4581], ["N", 0.3333, 1.0, 0.4581], ["N", 0.1667, 0.1667, 0.4581], ["N", 0.3333, 0.5, 0.4581], ["N", 0.5, 0.8333, 0.4581], ["N", 0.5, 0.3333, 0.4581], ["N", 0.6667, 0.6667, 0.4581], ["N", 0.8333, 1.0, 0.4581], ["N", 0.6667, 0.1667, 0.4581], ["N", 0.8333, 0.5, 0.4581], ["N", 0.0, 0.8333, 0.4581], ["N", 1.0, 0.3333, 0.4581], ["Ga", 0.1667, 0.6667, 0.4178], ["Ga", 0.3333, 1.0, 0.4178], ["Ga", 0.1667, 0.1667, 0.4178], ["Ga", 0.3333, 0.5, 0.4178], ["Ga", 0.5, 0.8333, 0.4178], ["Ga", 0.5, 0.3333, 0.4178], ["Ga", 0.6667, 0.6667, 0.4178], ["Ga", 0.8333, 1.0, 0.4178], ["Ga", 0.6667, 0.1667, 0.4178], ["Ga", 0.8333, 0.5, 0.4178], ["Ga", 0.0, 0.8333, 0.4178], ["Ga", 1.0, 0.3333, 0.4178], ["N", 0.0, 0.5, 0.4046], ["N", 0.1667, 0.8333, 0.4046], ["N", 0.0, 0.0, 0.4046], ["N", 0.1667, 0.3333, 0.4046], ["N", 0.3333, 0.6667, 0.4046], ["N", 0.3333, 0.1667, 0.4046], ["N", 0.5, 0.5, 0.4046], ["N", 0.6667, 0.8333, 0.4046], ["N", 0.5, 0.0, 0.4046], ["N", 0.6667, 0.3333, 0.4046], ["N", 0.8333, 0.6667, 0.4046], ["N", 0.8333, 0.1667, 0.4046], ["Ga", 0.0, 0.5, 0.3642], ["Ga", 0.1667, 0.8333, 0.3642], ["Ga", 0.0, 0.0, 0.3642], ["Ga", 0.1667, 0.3333, 0.3642], ["Ga", 0.3333, 0.6667, 0.3642], ["Ga", 0.3333, 0.1667, 0.3642], ["Ga", 0.5, 0.5, 0.3642], ["Ga", 0.6667, 0.8333, 0.3642], ["Ga", 0.5, 0.0, 0.3642], ["Ga", 0.6667, 0.3333, 0.3642], ["Ga", 0.8333, 0.6667, 0.3642], ["Ga", 0.8333, 0.1667, 0.3642], ["N", 0.1667, 0.6667, 0.351], ["N", 0.3333, 1.0, 0.351], ["N", 0.1667, 0.1667, 0.351], ["N", 0.3333, 0.5, 0.351], ["N", 0.5, 0.8333, 0.351], ["N", 0.5, 0.3333, 0.351], ["N", 0.6667, 0.6667, 0.351], ["N", 0.8333, 1.0, 0.351], ["N", 0.6667, 0.1667, 0.351], ["N", 0.8333, 0.5, 0.351], ["N", 0.0, 0.8333, 0.351], ["N", 1.0, 0.3333, 0.351], ["H", 0.3333, 1.0, 0.33], ["H", 0.1667, 0.1667, 0.33], ["H", 0.3333, 0.5, 0.33], ["H", 0.5, 0.8333, 0.33], ["H", 0.6667, 0.6667, 0.33], ["H", 0.6667, 0.1667, 0.33], ["H", 0.8333, 0.5, 0.33], ["H", 0.0, 0.8333, 0.33], ["H", 1.0, 0.3333, 0.33], ["Ga", 0.9977, 0.4979, 0.0014], ["Ga", 0.1663, 0.8277, 0.0001], ["Ga", 0.0002, 0.9993, 0.9994], ["Ga", 0.1715, 0.3332, 0.9994], ["Ga", 0.3299, 0.6608, 0.002], ["Ga", 0.3304, 0.1631, 0.9982], ["Ga", 0.5024, 0.5008, 0.0008], ["Ga", 0.6695, 0.8348, 0.0023], ["Ga", 0.5042, 0.9975, 0.9998], ["Ga", 0.6677, 0.3318, 0.9977], ["Ga", 0.8348, 0.6657, 0.0018], ["Ga", 0.838, 0.1667, 0.9981], ["N", 0.1656, 0.6642, 0.0145], ["N", 0.3353, 0.9983, 0.0119], ["N", 0.1687, 0.1662, 0.0132], ["N", 0.3352, 0.4977, 0.0141], ["N", 0.4983, 0.8296, 0.0134], ["N", 0.4985, 0.3298, 0.0116], ["N", 0.6688, 0.667, 0.0143], ["N", 0.8355, 0.0014, 0.0138], ["N", 0.6687, 0.1656, 0.0121], ["N", 0.8312, 0.4971, 0.014], ["N", 0.003, 0.8328, 0.013], ["N", 0.0048, 0.334, 0.0125], ["Ga", 0.1661, 0.6665, 0.054], ["Ga", 0.3338, 0.0003, 0.0528], ["Ga", 0.1673, 0.1669, 0.0531], ["Ga", 0.3331, 0.499, 0.0538], ["Ga", 0.4996, 0.8332, 0.0537], ["Ga", 0.4998, 0.3323, 0.0525], ["Ga", 0.6668, 0.6666, 0.0541], ["Ga", 0.8345, 0.0013, 0.0535], ["Ga", 0.6675, 0.1671, 0.0526], ["Ga", 0.8325, 0.4991, 0.0537], ["Ga", 0.0007, 0.8338, 0.0533], ["Ga", 0.0009, 0.3331, 0.053], ["N", 0.0, 0.5, 0.0667], ["N", 0.1667, 0.8333, 0.0667], ["N", 0.0, 0.0, 0.0667], ["N", 0.1667, 0.3333, 0.0667], ["N", 0.3333, 0.6667, 0.0667], ["N", 0.3333, 0.1667, 0.0667], ["N", 0.5, 0.5, 0.0667], ["N", 0.6667, 0.8333, 0.0667], ["N", 0.5, 0.0, 0.0667], ["N", 0.6667, 0.3333, 0.0667], ["N", 0.8333, 0.6667, 0.0667], ["N", 0.8333, 0.1667, 0.0667], ["Ga", 0.0, 0.5, 0.1071], ["Ga", 0.1667, 0.8333, 0.1071], ["Ga", 0.0, 0.0, 0.1071], ["Ga", 0.1667, 0.3333, 0.1071], ["Ga", 0.3333, 0.6667, 0.1071], ["Ga", 0.3333, 0.1667, 0.1071], ["Ga", 0.5, 0.5, 0.1071], ["Ga", 0.6667, 0.8333, 0.1071], ["Ga", 0.5, 0.0, 0.1071], ["Ga", 0.6667, 0.3333, 0.1071], ["Ga", 0.8333, 0.6667, 0.1071], ["Ga", 0.8333, 0.1667, 0.1071], ["N", 0.1667, 0.6667, 0.1203], ["N", 0.3333, 1.0, 0.1203], ["N", 0.1667, 0.1667, 0.1203], ["N", 0.3333, 0.5, 0.1203], ["N", 0.5, 0.8333, 0.1203], ["N", 0.5, 0.3333, 0.1203], ["N", 0.6667, 0.6667, 0.1203], ["N", 0.8333, 1.0, 0.1203], ["N", 0.6667, 0.1667, 0.1203], ["N", 0.8333, 0.5, 0.1203], ["N", 0.0, 0.8333, 0.1203], ["N", 1.0, 0.3333, 0.1203], ["Ga", 0.1667, 0.6667, 0.1606], ["Ga", 0.3333, 1.0, 0.1606], ["Ga", 0.1667, 0.1667, 0.1606], ["Ga", 0.3333, 0.5, 0.1606], ["Ga", 0.5, 0.8333, 0.1606], ["Ga", 0.5, 0.3333, 0.1606], ["Ga", 0.6667, 0.6667, 0.1606], ["Ga", 0.8333, 1.0, 0.1606], ["Ga", 0.6667, 0.1667, 0.1606], ["Ga", 0.8333, 0.5, 0.1606], ["Ga", 0.0, 0.8333, 0.1606], ["Ga", 1.0, 0.3333, 0.1606], ["N", 0.0, 0.5, 0.1738], ["N", 0.1667, 0.8333, 0.1738], ["N", 0.0, 0.0, 0.1738], ["N", 0.1667, 0.3333, 0.1738], ["N", 0.3333, 0.6667, 0.1738], ["N", 0.3333, 0.1667, 0.1738], ["N", 0.5, 0.5, 0.1738], ["N", 0.6667, 0.8333, 0.1738], ["N", 0.5, 0.0, 0.1738], ["N", 0.6667, 0.3333, 0.1738], ["N", 0.8333, 0.6667, 0.1738], ["N", 0.8333, 0.1667, 0.1738], ["Ga", 0.0, 0.5, 0.2141], ["Ga", 0.1667, 0.8333, 0.2141], ["Ga", 0.0, 0.0, 0.2141], ["Ga", 0.1667, 0.3333, 0.2141], ["Ga", 0.3333, 0.6667, 0.2141], ["Ga", 0.3333, 0.1667, 0.2141], ["Ga", 0.5, 0.5, 0.2141], ["Ga", 0.6667, 0.8333, 0.2141], ["Ga", 0.5, 0.0, 0.2141], ["Ga", 0.6667, 0.3333, 0.2141], ["Ga", 0.8333, 0.6667, 0.2141], ["Ga", 0.8333, 0.1667, 0.2141], ["N", 0.1667, 0.6667, 0.2273], ["N", 0.3333, 1.0, 0.2273], ["N", 0.1667, 0.1667, 0.2273], ["N", 0.3333, 0.5, 0.2273], ["N", 0.5, 0.8333, 0.2273], ["N", 0.5, 0.3333, 0.2273], ["N", 0.6667, 0.6667, 0.2273], ["N", 0.8333, 1.0, 0.2273], ["N", 0.6667, 0.1667, 0.2273], ["N", 0.8333, 0.5, 0.2273], ["N", 0.0, 0.8333, 0.2273], ["N", 1.0, 0.3333, 0.2273], ["H", 0.3333, 1.0, 0.2484], ["H", 0.1667, 0.1667, 0.2484], ["H", 0.3333, 0.5, 0.2484], ["H", 0.5, 0.8333, 0.2484], ["H", 0.6667, 0.6667, 0.2484], ["H", 0.6667, 0.1667, 0.2484], ["H", 0.8333, 0.5, 0.2484], ["H", 0.0, 0.8333, 0.2484], ["H", 1.0, 0.3333, 0.2484], ["Ga", 0.9412, 0.951, 0.6826], ["Ga", 0.8166, 0.6278, 0.6814], ["O", 0.9992, 0.3987, 0.7653], ["O", 0.652, 0.8032, 0.6168], ["O", 0.7913, 0.8388, 0.8206], ["O", 0.1545, 0.8693, 0.7418], ["Ga", 0.4557, 0.5999, 0.7414], ["Ga", 0.1663, 0.3692, 0.6851], ["O", 0.6615, 0.0195, 0.7198], ["Ga", 0.2479, 0.9884, 0.7063], ["O", 0.4433, 0.9844, 0.7616], ["O", 0.7564, 0.4373, 0.8075], ["O", 0.3042, 0.5263, 0.7628], ["O", 0.0275, 0.3562, 0.6613], ["O", 0.3826, 0.4608, 0.9113], ["O", 0.9621, 0.1599, 0.8072], ["O", 0.8629, 0.5153, 0.6608], ["O", 0.6529, 0.6144, 0.6645], ["O", 0.4918, 0.974, 0.9608], ["O", 0.6557, 0.8919, 0.7705], ["O", 0.4237, 0.1585, 0.7139], ["O", 0.8838, 0.0405, 0.8655], ["O", 0.8163, 0.6581, 0.9635], ["Al", 0.8168, 0.4936, 0.6257], ["O", 0.1674, 0.358, 0.6148], ["O", 0.6083, 0.5893, 0.8077], ["Ga", 0.3306, 0.9792, 0.9473], ["O", 0.115, 0.0748, 0.8436], ["Ga", 0.5223, 0.6368, 0.8947], ["Ga", 0.508, 0.8337, 0.6312], ["O", 0.0075, 0.8839, 0.8943], ["Ga", 0.5692, 0.4071, 0.7999], ["O", 0.8787, 0.8492, 0.763], ["O", 0.8618, 0.0479, 0.6654], ["O", 0.7198, 0.994, 0.9159], ["O", 0.5151, 0.5062, 0.8666], ["O", 0.6738, 0.3039, 0.8553], ["Ga", 0.5659, 0.2545, 0.6873], ["O", 0.2836, 0.6169, 0.9648], ["O", 0.3344, 0.9392, 0.912], ["Ga", 0.8273, 0.5061, 0.9478], ["Al", 0.273, 0.1015, 0.8269], ["O", 0.3425, 0.1661, 0.6159], ["Ga", 0.864, 0.7094, 0.894], ["O", 0.672, 0.8367, 0.9642], ["O", 0.8521, 0.1884, 0.9618], ["O", 0.2146, 0.3351, 0.9615], ["Ga", 0.0364, 0.5194, 0.6535], ["O", 0.8513, 0.2984, 0.9066], ["Ga", 0.9645, 0.761, 0.7469], ["O", 0.4542, 0.3048, 0.6661], ["O", 0.1747, 0.6957, 0.6636], ["Ga", 0.1522, 0.4598, 0.7415], ["O", 0.9751, 0.5017, 0.8588], ["Ga", 0.0548, 0.0604, 0.8832], ["O", 0.144, 0.5727, 0.9155], ["Ga", 0.935, 0.0199, 0.8295], ["O", 0.7776, 0.8748, 0.7045], ["Ga", 0.6636, 0.6689, 0.8438], ["O", 0.3449, 0.5029, 0.6675], ["Ga", 0.9939, 0.1846, 0.6385], ["O", 0.7832, 0.6251, 0.6141], ["Ga", 0.7022, 0.9621, 0.8776], ["O", 0.1708, 0.5353, 0.7057], ["Ga", 0.7783, 0.9281, 0.7407], ["O", 0.8348, 0.1817, 0.6178], ["O", 0.3373, 0.8827, 0.7047], ["O", 0.6978, 0.6772, 0.9119], ["O", 0.859, 0.5657, 0.7582], ["O", 0.5197, 0.8385, 0.6681], ["Al", 0.7057, 0.5352, 0.7377], ["O", 0.7483, 0.2088, 0.7739], ["Ga", 0.3527, 0.0723, 0.8897], ["Ga", 0.6899, 0.9662, 0.6855], ["O", 0.9932, 0.5332, 0.964], ["O", 0.1261, 0.8122, 0.6151], ["O", 0.8479, 0.6789, 0.7168], ["Ga", 0.9886, 0.4902, 0.8954], ["Ga", 0.308, 0.7103, 0.6923], ["O", 0.8749, 0.5614, 0.9113], ["Ga", 0.8791, 0.1621, 0.927], ["O", 0.5098, 0.5413, 0.9635], ["O", 0.1509, 0.2121, 0.6634], ["Ga", 0.1458, 0.1566, 0.9454], ["O", 0.3016, 0.1241, 0.9594], ["Ga", 0.5728, 0.8885, 0.9399], ["O", 0.4209, 0.2522, 0.8122], ["Ga", 0.9184, 0.2081, 0.7763], ["Ga", 0.4243, 0.2918, 0.7381], ["Ga", 0.478, 0.9157, 0.7295], ["O", 0.4448, 0.7346, 0.7203], ["O", 0.6331, 0.6446, 0.7512], ["O", 0.2587, 0.1728, 0.8924], ["Ga", 0.4271, 0.3509, 0.89], ["O", 0.1423, 0.3056, 0.721], ["Ga", 0.1035, 0.1378, 0.7361], ["Ga", 0.6049, 0.0264, 0.783], ["O", 0.6791, 0.3521, 0.9606], ["Al", 0.6523, 0.6515, 0.6291], ["O", 0.2102, 0.9699, 0.8022], ["O", 0.3713, 0.0668, 0.8521], ["O", 0.0101, 0.0529, 0.6173], ["Al", 0.1562, 0.6435, 0.9476], ["O", 0.1904, 0.8098, 0.9619], ["O", 0.5174, 0.2485, 0.901], ["O", 0.4918, 0.5149, 0.6156], ["Ga", 0.2824, 0.1708, 0.6494], ["O", 0.4712, 0.7166, 0.9234], ["O", 0.8012, 0.633, 0.8579], ["Ga", 0.3252, 0.4983, 0.6296], ["O", 0.0064, 0.0098, 0.9626], ["O", 0.6803, 0.3284, 0.6156], ["O", 0.6586, 0.4348, 0.7043], ["Ga", 0.6731, 0.1701, 0.6325], ["Ga", 0.7161, 0.7586, 0.7863], ["O", 0.246, 0.0031, 0.6672], ["O", 0.2604, 0.1567, 0.7544], ["O", 0.9556, 0.8049, 0.6659], ["Ga", 0.6789, 0.2435, 0.8914], ["Ga", 0.8375, 0.409, 0.7764], ["O", 0.5748, 0.0121, 0.8185], ["O", 0.6096, 0.064, 0.8753], ["Ga", 0.4912, 0.4715, 0.6819], ["O", 0.3523, 0.6731, 0.6167], ["O", 0.5804, 0.3841, 0.7601], ["O", 0.0394, 0.1617, 0.9149], ["Ga", 0.6775, 0.6854, 0.949], ["O", 0.0868, 0.0157, 0.7084], ["O", 0.9321, 0.1049, 0.7475], ["O", 0.6451, 0.1679, 0.6691], ["Ga", 0.5541, 0.1183, 0.8429], ["Ga", 0.129, 0.8347, 0.6507], ["O", 0.535, 0.9998, 0.6159], ["O", 0.6094, 0.7755, 0.8668], ["Ga", 0.8163, 0.4798, 0.8448], ["Ga", 0.3484, 0.5154, 0.9447], ["O", 0.9764, 0.5063, 0.6159], ["Ga", 0.275, 0.9912, 0.769], ["O", 0.4289, 0.4438, 0.7182]]}, "definitions": "The barrier for holes is the channel's valence edge less the insulator's, and that for electrons is the insulator's conduction edge less the channel's. By our own rule, the glass's valence edge passes over one filled level for every 20 anions, which in oxides usually puts it 0.2 to 0.7 eV under the highest, and with nitrogen can put it further. Its conduction edge passes over up to as many empty levels that are spread over fewer than ten atoms.", "run_times": ["r²SCAN and HSE06 on the channel's crystal (4 atoms): 11 s on 16 vCPUs (Intel Xeon).", "melt, quench and vibrations of the glass with PET-MAD, 6 runs (125 atoms): 2,692 to 2,818 s each on 4 vCPUs (AMD EPYC).", "r²SCAN relaxation of the glass in the DFT code, 6 runs (125 atoms): 127 to 565 s each on 16 vCPUs (AMD EPYC, Intel Xeon).", "levels of the glass in the DFT code, once with HSE06 and twice with dielectric-dependent PBE0, 6 runs (125 atoms): 370 to 1,237 s each on 16 vCPUs (AMD EPYC, Intel Xeon).", "melt and quench of the insulator on the channel with PET-MAD, 10 runs (307 atoms): 1,261 to 2,136 s each on 16 vCPUs (AMD EPYC).", "r²SCAN relaxation of the stack in the DFT code, 10 runs (397 atoms): 317 to 622 s each on 16 vCPUs (AMD EPYC, Intel Xeon)."]}